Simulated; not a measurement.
{"formula": "Ca2Cu(PO4)2", "space_group": "C2/m", "property": "altermagnetism and spin splitting", "method": {"name": "r²SCAN+U (U = 3 eV on Cu)", "program": "dft", "known_error": "Its classing of a given order agreed with a second analysis for all 137 antiferromagnets in our tests, so it is as sure as the calculated order and structure."}, "notes": ["The remaining notes are on the crystal's structure and ground state.", "In our tests on ten oxides and oxychlorides of divalent Cu, the gap in r²SCAN with a U missed measured ones by 0.4 eV on average, and was from 1.0 too narrow to 0.4 too wide.", "r²SCAN+U can choose the wrong magnetic order, or give one to a crystal that really has none."], "values": {"is_altermagnet": false, "largest_spin_moment_within_a_sphere_μB": 0.72}, "structure": {"cell": {"a": 11.065, "b": 5.04, "c": 6.31, "beta": 108.67}, "sites": [["Ca", "4i", 0.3336, 0, 0.2768], ["Cu", "2a", 0, 0, 0], ["P", "4i", 0.3476, 0, 0.7801], ["O", "4i", 0.2118, 0, 0.6175], ["O", "4i", 0.4468, 0, 0.6608], ["O", "8j", 0.1374, 0.2543, 0.0628]], "relaxed_in": "r²SCAN+U (U = 3 eV on Cu)", "starting_structure": "a calculated one, made by putting other elements into a structure from the Materials Project or the Crystallography Open Database and relaxing it with the learned potential PET-OMat"}, "ground_state": {"method": "r²SCAN+U", "program": "dft", "energy_above_hull_meV_per_atom": 10, "magnetic_order": "antiferromagnetic"}, "notes_on_the_results": {"notes": ["In the calculated order, spins are opposed in all of the Cu–Cu pairs at 5.04 Å and in half at 6.08 Å. The real crystal's pattern can be another.", "It isn't an altermagnet, since a translation takes one spin's atoms to the other's, which makes the two spins' bands the same at every k-point. None of the orders that were searched is one."]}}